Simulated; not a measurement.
{"formula": "NaAsS2", "space_group": "P2_1/c", "property": "spin–orbit splittings at the band edges", "method": {"name": "r²SCAN with spin–orbit coupling", "program": "dft", "known_error": "In our tests on 11 semiconductors with no atom heavier than tellurium, r²SCAN's split-off energies were typically 5% under the measured ones (in Carrier and Wei, arXiv:cond-mat/0403409), while its gaps are usually too narrow, and its spin splittings have had only one test against measurement (Sakano et al., arXiv:1205.3005)."}, "notes": ["The bands, and so the gap, were made self-consistent with spin–orbit coupling, with no atom moved.", "The crystal has an inversion, which with time reversal keeps every level twofold, so no band's spins are split.", "Coordinates of k are in the reciprocal axes of the conventional cell.", "The remaining notes are on the crystal's structure and ground state.", "The gap in r²SCAN is typically 20 to 30% too narrow, by our tests."], "structure": {"cell": {"a": 5.855, "b": 11.526, "c": 5.608, "beta": 90.65}, "sites": [["Na", "4e", -0.0013, 0.1248, 0.2631], ["As", "4e", 0.4423, 0.1444, 0.7499], ["S", "4e", 0.0725, 0.1258, 0.7644], ["S", "4e", 0.4942, 0.6606, 0.1605]], "relaxed_in": "r²SCAN", "starting_structure": "a measured one from the Crystallography Open Database"}, "values": {"r²SCAN_gap_without_the_coupling_eV": 1.55, "r²SCAN_gap_with_the_coupling_eV": 1.55, "valence_top_at": "zone-boundary point k = (0.5, 0, 0)", "conduction_bottom_at": "zone-boundary point k = (0.5, 0, 0)", "valence_spin_splitting_meV": 0, "valence_spin_splitting_coefficient_α_eV_Å": 0, "conduction_spin_splitting_meV": 0, "conduction_spin_splitting_coefficient_α_eV_Å": 0}, "measured": ["Measured: band gap 2.23 eV."], "ground_state": {"method": "r²SCAN", "program": "dft", "energy_above_hull_meV_per_atom": 0, "magnetic_order": "none"}, "notes_on_the_results": {"notes": ["Without the coupling, neither edge is a threefold level that lies clear of the other bands, so no split-off energy is given."]}, "run_times": {"this_property": ["r²SCAN+SOC single point with band energies (16 atoms, 24 k-points, with a search for the band edges over many further k-points): 13 s on 16 vCPUs (AMD EPYC)."]}}